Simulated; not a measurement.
{"formula": "NiAuSn", "space_group": "F-43m", "property": "plasma frequency and Fermi velocity", "method": {"name": "r²SCAN", "program": "The DFT code and BoltzTraP2 26.3.1", "known_error": "In our tests on 28 metals, its plasma frequencies missed the measured ones by 13% in the median and were mostly too high, most of all in the magnets Fe and FeSn, at 1.7 and 2.6 times the measured."}, "notes": ["BoltzTraP2 interpolated the bands from 145 irreducible k-points. The sums over the Fermi surface are at 300 K, without spin–orbit coupling. The plasma frequency is Drude's, unscreened. All electrons are taken to have one mean free path λ, which isn't calculated. Correlations that make electrons heavier are left out."], "structure": {"cell": {"a": 6.007}, "sites": [["Ni", "4a", 0, 0, 0], ["Au", "4c", 0.25, 0.25, 0.25], ["Sn", "4d", 0.75, 0.75, 0.75]], "relaxed_in": "r²SCAN", "starting_structure": "a calculated one from the Open Quantum Materials Database"}, "values": {"plasma_frequency_eV": 7.66, "rms_fermi_velocity_1e5_m_per_s": 9.03, "resistivity_times_mean_free_path_1e-16_ohm_m2": 7.61}, "ground_state": {"method": "r²SCAN", "program": "dft", "energy_above_hull_meV_per_atom": 66, "magnetic_order": "none"}, "notes_on_the_results": {"notes": ["On their own k-mesh, these sums have 0.50 states per eV and atom at the Fermi level.", "The remaining notes are on the crystal's structure and ground state.", "Another structure of this formula, one from Alexandria in space group Pnma, lies 59 meV per atom below the crystal."]}, "run_times": {"this_property": ["r²SCAN single point with band energies, 3 runs (3 atoms, 9×9×9 k-mesh): from 14 s (bands at 56 k-points) to 30 s (bands at 320 k-points) on 4 vCPUs (Intel Xeon), summing to 62 s.", "BoltzTraP2, band interpolation and Boltzmann transport, 2 runs (3 atoms, 3 bands): 6 s (56 irreducible k-points) and 6 s (145 irreducible k-points) on 4 vCPUs (AMD EPYC).", "Together these used 4.9 vCPU-minutes."]}}